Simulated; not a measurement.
{"property": "binding energies and charge levels of a defect pair", "host": "rhombohedral LaAlO₃", "formula": "LaAlO3", "space_group": "R-3c", "defect": "F on a site of O next to N on a site of O", "symbol": "F_O–N_O", "method": "The defects' values and the gaps are calculated by DFT, and not measured. The main ones are the hybrid HSE06's, with PBE0's and r²SCAN's beside them where those were obtained. The program is the DFT code, a plane-wave PAW code, at 420 eV, with one mean-value k-point in each supercell. In every functional the cell is held at r²SCAN's lattice, and the host's sites and the distances between them are r²SCAN's. At each charge r²SCAN relaxed many starts in the small cell (sites, bonds made or broken, spins and random moves), and the best of those in the main cell. HSE06 then relaxed the best few at the charges that might be stable, with further starts where a carrier might settle on one atom. PBE0, whose gap is wider, relaxed HSE06's lowest states again. Charged cells have Kumagai and Oba's correction (Phys. Rev. B 89, 195205), by our own code, with the static permittivity. Band edges are the perfect crystal's in the same functional, a hybrid's from a coarse mesh plus r²SCAN's change to a fine one, and they aren't shifted to the measured gap. A hybrid's band edges have the atoms where its own relaxed perfect supercell has them. As a check of the size, r²SCAN's lowest structures were relaxed again in the large cell. There is no spin–orbit coupling, dispersion term or vibrational energy. Each run's spin is collinear and fixed. Open shells with no net spin were tried only on dangling bonds in a covalent crystal, or where some moments had turned over by themselves. Holes on separate anions were mostly tried only with parallel spins, so their net spin is undecided.", "known_error": "Against 60 measured levels of pairs, most of them in Si and none a deep one in an oxide, this method's HSE06 missed by 0.09 eV on average and by at most 0.42, so close levels or spins may be in the wrong order, and 14 of the 60 came out metastable or at or beyond a band's edge. Against 18 measured binding energies HSE06 missed by 0.21 eV on average and by at most 0.74, nearly always binding too strongly. Other functionals' values weren't checked against measurements. Levels in wide-gap oxides and nitrides are probably less sure, since they move with the share of exact exchange. The large cell moved about 95% of r²SCAN's levels and bindings by 0.09 eV or less, though it tends to move a layered host's further. Searching 61 defects again, with three times the random moves, found a lower state in HSE06 for 5 of them, by 0.2 to 0.5 eV, and at 7 of 183 stable charges.", "definitions": "The two parts are nearest neighbours of their kinds of site, and an interstitial lies beside its partner or on an atom beside it. A binding energy is the separate parts' energy less the pair's, so it's positive where they attract. At a fixed charge the parts share it in the cheapest way that their counted states allow, which may leave a hole (h⁺) or an electron (e⁻) to the crystal. At a given Fermi level each has its own stable charge, and electrons come and go at that level. A neutral defect is the lowest of its neutral state and its charged ones with their carriers given to the crystal, at the band's edge or self-trapped. Each charge has the lowest sites, shape and spin that were found for it, so a level may join states on unlike sites. Levels are thermodynamic. Stable charges, structures and unlabelled values are HSE06's. A level at or just beyond an edge is of a localised state, and may lie inside the real gap, above all where HSE06's is too narrow. Another functional's values are for the same charges, from its own valence band, and may lie outside its own gap. They're left out where no such state was obtained in it, or its lowest isn't counted. A state isn't counted if a carrier has over 30% of its weight spread on the far half of the atoms, so shallow, hydrogen-like levels are missing, and such a donor or acceptor shows as charged across the gap. Nor is one in which the host breaks down at an extreme charge, by joining its anions with more holes than the parts bring or by further atoms leaving their sites, though most that have a milder charge's shape do count, as do most pairs with v_O at +2. Such states weren't searched in full. Where a note says that a state is so much lower as another defect, with its parts further apart or in a distorted cell, that is before any charge correction. A state's energy is its cell's less the perfect cell's, with its electrons exchanged at the valence band's top and no reservoir for its atoms. Its nearest atoms are in Å from its middle. An atom's moment is the spin in its share of the cell, which can be a neighbour's dangling bond's. A small v is a vacancy.", "notes_with_values_in_HSE06_unless_they_name_another_method": ["Some of these results are doubtful; see the notes after them."], "band_gap_eV": {"HSE06": 5.46, "PBE0": 6.2, "r2SCAN": 4.4}, "binding_energies": {"at_fixed_charge": [{"reaction": "F_O(+1) + N_O(+4) → F_O–N_O(+5)", "binding_eV": {"HSE06": -0.21, "PBE0": -0.22, "r2SCAN": -0.56}}, {"reaction": "F_O(+1) + N_O(+3) → F_O–N_O(+4)", "binding_eV": {"HSE06": -0.41, "PBE0": -0.4, "r2SCAN": -0.41, "r2SCAN_in_the_large_cell": -0.37}}, {"reaction": "F_O(+1) + N_O(+2) → F_O–N_O(+3)", "binding_eV": {"HSE06": -0.16, "PBE0": -0.17, "r2SCAN": -0.17, "r2SCAN_in_the_large_cell": -0.18}}, {"reaction": "F_O(+1) + N_O(+1) → F_O–N_O(+2)", "binding_eV": {"HSE06": 0.08, "PBE0": 0.07, "r2SCAN": -0.16, "r2SCAN_in_the_large_cell": -0.15}}, {"reaction": "F_O(+1) + N_O(0) → F_O–N_O(+1)", "binding_eV": {"HSE06": 0.13, "PBE0": 0.13, "r2SCAN": 0.13, "r2SCAN_in_the_large_cell": 0.13}}, {"reaction": "F_O(+1) + N_O(-1) → F_O–N_O(0)", "binding_eV": {"HSE06": 0.2, "PBE0": 0.2, "r2SCAN": 0.21, "r2SCAN_in_the_large_cell": 0.2}}], "by_fermi_level_in_HSE06": [{"fermi_level": "the valence band's top", "reaction": "F_O(+1) + N_O(+4) → F_O–N_O(+5)", "binding_eV": {"HSE06": -0.21}}, {"fermi_level": "mid-gap", "reaction": "F_O(+1) + N_O(-1) → F_O–N_O(0)", "binding_eV": {"HSE06": 0.2}}, {"fermi_level": "the conduction band's bottom", "reaction": "F_O(+1) + N_O(-1) → F_O–N_O(0)", "binding_eV": {"HSE06": 0.2}}], "between_neutral_defects_in_HSE06": {"binding_eV": {"HSE06": 3.72}, "with_their_carriers_in_the_crystal": ["F_O(+1)"]}, "further_apart_in_r2SCAN": {"charge": 0, "about": "Some pairings beyond nearest neighbours, on the nearest pair's kinds of site, each relaxed once at its spin, with no search. A negative energy means that it's bound more strongly.", "pairings": [{"sites_apart_Å": 3.57, "energy_above_the_nearest_pair_eV": {"r2SCAN": 0.09}}, {"sites_apart_Å": 4.03, "energy_above_the_nearest_pair_eV": {"r2SCAN": 0.11}}, {"sites_apart_Å": 4.56, "energy_above_the_nearest_pair_eV": {"r2SCAN": 0.08}}, {"sites_apart_Å": 4.74, "energy_above_the_nearest_pair_eV": {"r2SCAN": 0.08}}, {"sites_apart_Å": 4.93, "energy_above_the_nearest_pair_eV": {"r2SCAN": 0.09}}, {"sites_apart_Å": 5.36, "energy_above_the_nearest_pair_eV": {"r2SCAN": 0.07}}, {"sites_apart_Å": 5.37, "energy_above_the_nearest_pair_eV": {"r2SCAN": 0.03}}, {"sites_apart_Å": 5.37, "energy_above_the_nearest_pair_eV": {"r2SCAN": 0.08}}]}}, "stable_charges_in_HSE06": [5, 4, 3, 2, 1, 0], "charge_transition_levels": [{"transition": "(+5/+4)", "above_valence_band_eV": {"HSE06": 0.69, "PBE0": 1.06, "r2SCAN": -0.1, "r2SCAN_in_the_large_cell": -0.08}, "below_conduction_band_in_HSE06_eV": 4.77}, {"transition": "(+4/+3)", "above_valence_band_eV": {"HSE06": 1.11, "PBE0": 1.49, "r2SCAN": 0.13, "r2SCAN_in_the_large_cell": 0.23}, "below_conduction_band_in_HSE06_eV": 4.36}, {"transition": "(+3/+2)", "above_valence_band_eV": {"HSE06": 1.14, "PBE0": 1.52, "r2SCAN": 0.24, "r2SCAN_in_the_large_cell": 0.29}, "below_conduction_band_in_HSE06_eV": 4.32}, {"transition": "(+2/+1)", "above_valence_band_eV": {"HSE06": 1.21, "PBE0": 1.58, "r2SCAN": 0.34, "r2SCAN_in_the_large_cell": 0.35}, "below_conduction_band_in_HSE06_eV": 4.25}, {"transition": "(+1/0)", "above_valence_band_eV": {"HSE06": 1.87, "PBE0": 2.27, "r2SCAN": 1.18, "r2SCAN_in_the_large_cell": 1.19}, "below_conduction_band_in_HSE06_eV": 3.59}], "parts_alone": {"F_O": {"stable_charges_in_HSE06": [1], "charge_transition_levels": []}, "N_O": {"stable_charges_in_HSE06": [4, 3, 0, -1], "charge_transition_levels": [{"transition": "(+4/+3)", "above_valence_band_eV": {"HSE06": 0.5, "PBE0": 0.88, "r2SCAN": 0.05}, "below_conduction_band_in_HSE06_eV": 4.97}, {"transition": "(+3/0)", "above_valence_band_eV": {"HSE06": 1.33, "PBE0": 1.71, "r2SCAN": 0.42, "r2SCAN_in_the_large_cell": 0.46}, "below_conduction_band_in_HSE06_eV": 4.13}, {"transition": "(0/-1)", "above_valence_band_eV": {"HSE06": 1.95, "PBE0": 2.34, "r2SCAN": 1.26, "r2SCAN_in_the_large_cell": 1.26}, "below_conduction_band_in_HSE06_eV": 3.52}], "levels_of_metastable_charges_between": [{"transition": "(+3/+2)", "above_valence_band_eV": {"HSE06": 1.35, "PBE0": 1.72, "r2SCAN": 0.37, "r2SCAN_in_the_large_cell": 0.42}, "below_conduction_band_in_HSE06_eV": 4.12}, {"transition": "(+2/+1)", "above_valence_band_eV": {"HSE06": 1.39, "PBE0": 1.76, "r2SCAN": 0.25, "r2SCAN_in_the_large_cell": 0.31}, "below_conduction_band_in_HSE06_eV": 4.08}, {"transition": "(+1/0)", "above_valence_band_eV": {"HSE06": 1.26, "PBE0": 1.64, "r2SCAN": 0.63, "r2SCAN_in_the_large_cell": 0.63}, "below_conduction_band_in_HSE06_eV": 4.21}]}}, "states": [{"method": "HSE06", "charge": 6, "stable_for_fermi_levels_eV": null, "net_spin_μB": 0, "structure": "One F lies on a 6-fold site of O, with 2 Al at 1.98 to 2.06 Å, 1 O at 2.56 Å and 2 La at 2.65 to 2.68 Å. One N lies between the sites, with 2 O at 1.24 to 1.26 Å and 2 La at 2.44 to 2.46 Å. A 6-fold site of O is empty, 2.78 Å from the F and 2.09 Å from the N. Those two atoms are 2.69 Å apart.", "energy_eV": {"HSE06": -61.884}, "of_which_Kumagai_Oba_correction_eV": 2.488}, {"method": "HSE06", "charge": 5, "stable_for_fermi_levels_eV": [0.0, 0.69], "net_spin_μB": 1, "structure": "One F lies on a 6-fold site of O, with 2 Al at 1.97 to 2.06 Å and 2 La at 2.64 to 2.68 Å. One N lies between the sites, with 2 O at 1.32 to 1.35 Å and 2 La at 2.41 to 2.42 Å. A 6-fold site of O is empty, 2.78 Å from the F and 1.96 Å from the N. Those two atoms are 2.76 Å apart. Its largest moments, in μB, are 0.50 on N, 0.20 on O and 0.17 on O.", "energy_eV": {"HSE06": -61.912}, "of_which_Kumagai_Oba_correction_eV": 1.681, "nearest_atoms": ["F -0.40 1.09 1.28", "N -0.41 -1.21 -0.26", "O -0.38 -2.30 -1.01", "O -1.30 -1.39 0.74", "Al -1.77 0.18 2.37", "Al 1.08 1.87 0.10", "Al 1.10 -1.51 -2.32", "O -0.32 2.22 -1.01", "O -0.34 -0.62 -3.00", "La 1.28 -1.56 1.43", "La -2.01 0.32 -1.23", "Al -1.85 -3.18 0.09", "O 2.14 0.74 1.04", "O 2.22 -1.99 -0.96", "O 2.32 2.19 -1.16", "O 2.29 -0.40 -3.07", "O -0.33 -0.59 3.25", "O -2.99 0.81 1.12", "La -1.78 3.34 1.19", "O -1.88 1.62 3.44", "La 1.02 1.71 3.46", "O 1.14 3.32 1.08", "La 0.97 1.74 -3.30", "O -3.01 -2.19 -1.03", "La 3.76 0.12 -1.03", "O -0.41 -3.81 1.14"], "next_state_found": {"method": "HSE06", "higher_by_eV": {"HSE06": 0.23}, "net_spin_μB": 1, "structure": "One N lies 0.97 Å from a 6-fold site of O, with 2 O at 1.30 to 1.38 Å, 1 Al at 2.11 Å and 2 La at 2.47 to 2.67 Å. One F lies on a 6-fold site of O, with 2 Al at 1.99 to 2.03 Å and 1 La at 2.72 Å. A 6-fold site of O is empty, 1.81 Å from the N and 3.78 Å from the F. Those two atoms are 2.60 Å apart. Of the host's other atoms, these have drawn apart: Al–O from 1.90 to 2.82 Å. Its largest moments, in μB, are 0.55 on N, 0.21 on O and 0.12 on O."}}, {"method": "HSE06", "charge": 4, "stable_for_fermi_levels_eV": [0.69, 1.11], "net_spin_μB": 0, "structure": "One F lies on a 6-fold site of O, with 2 Al at 2.01 to 2.04 Å, 2 O at 2.53 to 2.55 Å and 3 La at 2.64 to 2.80 Å. One N lies between the sites, with 2 O at 1.44 to 1.47 Å, 1 Al at 1.84 Å and 2 La at 2.42 to 2.67 Å. A 6-fold site of O is empty, 2.67 Å from the F and 1.34 Å from the N. Those two atoms are 3.08 Å apart. Of the host's other atoms, these have drawn apart: Al–O from 1.90 to 2.55 Å.", "energy_eV": {"HSE06": -61.223}, "of_which_Kumagai_Oba_correction_eV": 1.039, "nearest_atoms": ["F 0.59 1.73 0.41", "N -0.11 -1.00 -0.83", "O 0.85 -1.63 -1.70", "O -1.40 -1.20 -1.52", "Al -0.71 -2.71 -0.51", "Al -0.75 0.92 1.68", "Al 2.13 2.41 -0.75", "La -0.67 1.07 -1.94", "O 0.74 0.12 2.35", "O -1.93 1.33 0.36", "O -1.88 -0.19 2.52", "La -0.68 4.05 0.44", "O 0.76 3.25 -1.75", "O -2.11 -2.82 0.50", "O 1.89 0.84 -1.74", "La 2.21 -0.73 0.45", "O 2.16 3.89 0.41", "O 3.26 1.49 0.45", "O -0.81 2.41 2.62", "O 0.58 -3.31 0.49", "La 2.11 2.41 2.66", "La -0.62 -2.35 2.74", "La -3.43 -0.69 0.45", "Al 2.10 -0.65 -2.89", "O -0.88 -3.88 -1.77", "O 0.60 -0.07 -3.92"], "next_state_found": {"method": "HSE06", "higher_by_eV": {"HSE06": 0.47}, "net_spin_μB": 0, "structure": "One F lies on a 6-fold site of O, with 2 Al at 1.97 to 2.04 Å, 1 O at 2.56 Å and 2 La at 2.62 to 2.66 Å. One N lies between the sites, with 2 O at 1.43 to 1.45 Å and 2 La at 2.34 to 2.35 Å. A 6-fold site of O is empty, 2.80 Å from the F and 1.81 Å from the N. Those two atoms are 2.76 Å apart."}}, {"method": "HSE06", "charge": 3, "stable_for_fermi_levels_eV": [1.11, 1.14], "net_spin_μB": 1, "structure": "One O lies between the sites, with 1 N at 1.38 Å, 1 Al at 1.88 Å and 2 La at 2.41 to 2.44 Å. One F lies on a 6-fold site of O, with 2 Al at 1.99 to 2.01 Å and 1 La at 2.65 Å. One N lies on a 6-fold site of O, with 1 O at 1.38 Å, 2 Al at 2.01 to 2.02 Å and 3 La at 2.77 to 2.89 Å. A 6-fold site of O is empty, 1.27 Å from the O, 3.55 Å from the F and 2.59 Å from the N. Its largest moments, in μB, are 0.67 on N and 0.18 on O.", "energy_eV": {"HSE06": -60.117}, "of_which_Kumagai_Oba_correction_eV": 0.6, "nearest_atoms": ["O -0.03 0.40 0.38", "F 0.39 -1.27 -1.60", "N -0.90 -0.64 0.61", "Al -1.04 0.92 1.89", "Al 1.88 -0.63 -2.73", "Al -0.92 -2.32 -0.49", "Al 1.93 2.50 -0.61", "La 2.04 -0.80 0.67", "La -1.01 0.98 -1.78", "O 1.58 3.79 0.72", "O -2.16 1.73 0.60", "O -0.63 2.51 2.62", "O 0.33 0.03 2.87", "O 3.09 1.66 0.58", "O 0.35 3.03 -1.45", "O 1.63 -2.26 -3.66", "O 0.53 0.18 -3.77", "O 0.57 -2.88 0.50", "O -2.26 -1.49 -1.52", "O 3.03 -1.52 -1.51", "O -0.72 -3.69 -1.69", "O 1.94 0.94 -1.65", "O -2.12 -3.13 0.61", "La -3.67 -0.66 0.61", "La -0.91 -2.26 -3.84", "La 1.87 2.45 2.87"], "next_state_found": {"method": "HSE06", "higher_by_eV": {"HSE06": 0.3}, "net_spin_μB": 1, "structure": "One F lies on a 6-fold site of O, with 2 Al at 2.00 to 2.03 Å, 2 O at 2.55 to 2.57 Å and 3 La at 2.60 to 2.85 Å. One N lies between the sites, with 1 O at 1.40 Å, 1 Al at 1.87 Å and 2 La at 2.41 to 2.50 Å. A 6-fold site of O is empty, 2.74 Å from the F and 1.02 Å from the N. Those two atoms are 2.86 Å apart. Its largest moments, in μB, are 0.68 on N and 0.16 on O."}}, {"method": "HSE06", "charge": 2, "stable_for_fermi_levels_eV": [1.14, 1.21], "net_spin_μB": 0, "structure": "One O lies between the sites, with 1 N at 1.57 Å, 1 Al at 1.83 Å and 2 La at 2.37 to 2.41 Å. One N lies on a 6-fold site of O, with 1 O at 1.57 Å, 2 Al at 1.91 to 2.07 Å and 3 La at 2.68 to 2.76 Å. One F lies on a 6-fold site of O, with 2 Al at 1.93 to 2.18 Å, 1 O at 2.50 Å and 2 La at 2.71 Å. A 6-fold site of O is empty, 1.07 Å from the O, 2.59 Å from the N and 2.76 Å from the F.", "energy_eV": {"HSE06": -58.976}, "of_which_Kumagai_Oba_correction_eV": 0.261, "nearest_atoms": ["O -0.69 0.16 0.11", "N 0.19 0.41 1.38", "F 1.63 -0.16 -0.80", "Al 0.33 -1.30 0.54", "Al 3.07 0.55 -1.86", "Al 0.25 2.11 2.56", "Al -2.49 0.60 -1.88", "O -2.25 -1.11 -2.62", "La -2.48 0.56 1.61", "La 0.32 2.20 -0.69", "O 0.22 -2.39 -0.88", "O -0.91 1.12 -2.74", "O 3.01 -1.11 -2.76", "O 4.20 -0.22 -0.54", "O -3.72 -0.13 -0.69", "La -2.45 -2.66 -0.68", "O 1.76 1.24 -3.02", "O 2.93 2.12 -0.81", "O -0.93 -2.10 1.54", "La 0.30 -1.06 -2.98", "O 1.82 -1.89 1.28", "O -0.97 2.87 1.36", "La 0.26 -1.07 3.72", "O 1.48 1.21 3.69", "La 3.02 0.55 1.52", "O 1.74 2.74 1.53"], "next_state_found": {"method": "HSE06", "higher_by_eV": {"HSE06": 0.23}, "net_spin_μB": 2, "structure": "One N lies on a 6-fold site of O, with 2 Al at 1.98 to 1.99 Å and 2 La at 2.73 to 2.78 Å. One F lies on a 6-fold site of O, with 2 Al at 2.02 to 2.03 Å, 2 La at 2.60 to 2.77 Å and 1 N at 2.62 Å. Those two atoms are 2.62 Å apart. Its largest moments, in μB, are 1.54 on N."}}, {"method": "HSE06", "charge": 1, "stable_for_fermi_levels_eV": [1.21, 1.87], "net_spin_μB": 1, "structure": "One N lies on a 6-fold site of O, with 2 Al at 1.92 to 1.96 Å and 3 La at 2.61 to 2.74 Å. One F lies on a 6-fold site of O, with 2 Al at 1.96 to 2.10 Å and 2 La at 2.60 to 2.69 Å. Those two atoms are 2.70 Å apart. Its largest moments, in μB, are 0.80 on N.", "energy_eV": {"HSE06": -57.766}, "of_which_Kumagai_Oba_correction_eV": 0.067, "nearest_atoms": ["N -0.69 0.31 1.12", "F 0.69 -0.31 -1.12", "Al -0.66 -1.33 0.12", "Al -0.58 1.90 2.26", "Al 2.19 0.35 -2.19", "O 1.92 -1.22 -3.19", "La -0.60 1.95 -1.03", "O 0.88 1.24 -3.21", "La -3.30 0.32 1.19", "O -1.98 -0.59 -0.99", "O 0.87 -1.81 1.10", "O 3.30 -0.60 -1.01", "O -0.38 -2.73 -1.06", "O 2.24 1.84 -1.02", "O 0.65 0.93 3.33", "La -0.61 -1.25 -3.28", "O -1.81 2.79 1.13", "La -0.60 -1.24 3.38", "O 0.89 2.55 1.20", "O -2.04 1.29 3.36", "O -1.84 -2.26 1.16", "La 2.14 0.36 1.20", "La 2.13 -2.81 -1.03", "O -1.80 0.93 -3.19"]}, {"method": "HSE06", "charge": 0, "stable_for_fermi_levels_eV": [1.87, 5.46], "net_spin_μB": 0, "structure": "One F lies on a 6-fold site of O, with 2 Al at 1.96 to 2.09 Å and 2 La at 2.58 to 2.67 Å. One N lies on a 6-fold site of O, with 2 Al at 1.88 to 1.91 Å and 4 La at 2.51 to 2.77 Å. Those two atoms are 2.74 Å apart.", "energy_eV": {"HSE06": -55.891}, "of_which_Kumagai_Oba_correction_eV": 0, "nearest_atoms": ["F 1.36 0.15 0.02", "N -1.36 -0.15 -0.02", "Al -0.07 -0.88 1.14", "Al -2.66 0.73 -1.11", "Al 2.79 0.77 -1.17", "La -2.65 -2.30 -0.03", "La -0.07 2.30 -0.02", "O 3.93 -0.18 -0.01", "La -0.06 -0.80 -2.20", "O 1.48 -1.41 2.11", "O 2.48 -0.82 -2.14", "O 2.90 2.28 -0.05", "O 1.43 1.63 -2.16", "La -2.64 0.73 2.11", "La 2.73 0.76 2.23", "O -0.10 0.70 2.21", "O -1.27 1.38 -2.28", "O 0.27 -2.35 -0.03", "O -2.89 -0.82 -2.23", "O -2.53 2.36 -0.08", "O -4.14 0.15 -0.03", "O -1.21 -1.82 2.22", "La 2.73 -2.40 -0.02", "O 1.46 2.88 2.15"]}], "search": {"charges_tried": [-2, -1, 0, 1, 2, 3, 4, 5, 6, 7, 8], "r2SCAN_relaxations_in_the_small_cell": 657, "r2SCAN_relaxations_in_the_main_cell": 56, "HSE06_relaxations": 18}, "host_crystal": {"lattice": "relaxed in r²SCAN", "primitive_cell_Å": ["-2.6840 1.5496 4.3700", "-2.6840 -1.5496 -4.3700", "0.0000 -3.0992 4.3700"], "atoms_Å": ["La -2.6840 -1.5496 -1.0925", "La -2.6840 -1.5496 5.4625", "Al 0.0000 0.0000 0.0000", "Al -2.6840 -1.5496 2.1850", "O -2.8458 0.0000 3.2775", "O -2.5221 -3.0992 1.0925", "O -3.9450 -2.4646 3.2775", "O -1.4229 -0.6346 1.0925", "O -1.2610 -2.1842 3.2775", "O -4.1069 -0.9150 1.0925"], "static_permittivity_in_r2SCAN_xx_yy_zz": [25.7, 25.7, 28.8], "supercells": {"small": {"atoms": 80, "nearest_image_Å": 10.7}, "main": {"atoms": 160, "nearest_image_Å": 13.1, "matrix": [[-1, 1, -1], [-1, 1, 3], [3, 1, -1]], "k_point": [0.23, -0.23, -0.25]}, "large": {"atoms": 330, "nearest_image_Å": 16.1}}}, "notes_on_the_results": {"notes_with_values_in_HSE06_unless_they_name_another_method": ["F_O–N_O(+3) has more of the host's atoms off their sites than at 0, so its further carriers may be held by the rearranged host as much as by the defect.", "F_O–N_O(+2) has more of the host's atoms off their sites than at 0, so its further carriers may be held by the rearranged host as much as by the defect.", "N_O(+4) was, in HSE06, 0.27 eV lower in a cell that had distorted as a whole, which isn't counted.", "N_O(+2) has more of the host's atoms off their sites than at -1, so its further carriers may be held by the rearranged host as much as by the defect.", "N_O(+1) has another spin within 0.1 eV, so its spin is undecided."]}, "run_times": ["search of many r²SCAN relaxations, four at a time, in the small cell, 14 runs (80 atoms): 431 to 3,103 s each on 16 vCPUs (AMD EPYC).", "r²SCAN relaxation, in the main cell, 65 runs: 46 to 406 s each on 8 vCPUs (AMD EPYC, Intel Xeon).", "HSE06 band edges, in the primitive cell (10 atoms): 12 s on 32 vCPUs (AMD EPYC).", "r²SCAN band edges, in the primitive cell, 2 runs (10 atoms): 6 to 11 s each on 32 vCPUs (AMD EPYC).", "HSE06 relaxation, in the main cell, 19 runs: 6 to 22 s each on one H100.", "r²SCAN relaxation, in the large cell, 8 runs: 5 to 15 s each on one H100.", "PBE0 relaxation, in the main cell, 8 runs: 6 to 11 s each on one H100.", "PBE0 band edges, in the primitive cell (10 atoms): 12 s on 32 vCPUs (AMD EPYC).", "HSE06 band edges, in the primitive cell (10 atoms): 35 s on 16 vCPUs (Intel Xeon).", "PBE0 band edges, in the primitive cell (10 atoms): 26 s on 16 vCPUs (Intel Xeon)."]}